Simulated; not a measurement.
{"formula": "Sr2NiZn2P3", "space_group": "P6_3/mmc", "property": "relaxed structure and formation energy", "method": {"name": "r²SCAN", "program": "dft", "known_error": "On magnetic metals in our tests, it missed measured formation enthalpies by 0.08 eV per atom and volumes by 2% on average. Its competing phases and elements may have used any of our builds. Put on one zero, their energies agreed within 0.13 meV per atom in nine of ten, but about one magnetic run in fifty ended in another state."}, "notes": ["A learned potential took the relaxation's first steps, and DFT finished it. No distortion of lower symmetry was looked for, except any that an order of spins or orbitals brings, so the crystal may be unstable against one.", "The hull is built from a list of measured and predicted phases of these elements, in the same method. Most of those were relaxed by a learned potential and then loosely by DFT, which in a few left the potential's cell as it was.", "In our tests the cohesive energies of 22 transition metals missed by 0.4 eV per atom on average, and a compound carries its elements' errors in proportion.", "The states at the Fermi level are averaged over about 0.1 eV.", "A label such as P1 counts that element's sites, in the structure's order.", "Our list of phases has no other structure of this formula, so none was compared."], "caution": "Some of these results are doubtful; see the notes after them.", "values": {"formation_energy_eV_per_atom": -0.868, "energy_above_hull_meV_per_atom": 40, "cohesive_energy_eV_per_atom": 3.54, "band_gap_eV": 0.0, "states_at_fermi_level_per_eV_per_atom": 0.27, "unenhanced_sommerfeld_coefficient_mJ_per_K2_per_mol_of_atoms": 0.64, "density_g_per_cm3": 4.71, "volume_Å3_per_atom": 20.17, "magnetic_order": "ferromagnetic", "kind_of_order_is_decided_in_this_method": false, "net_moment_μB_per_formula_unit": 0.22, "dimensions_of_bonding": 3, "is_polar": false, "nearest_neighbours_Å": {"Ni–P": 2.32, "Zn–P": 2.42, "Sr–P": 3.05}, "neighbours": {"Sr": "6 P (3 at 3.05 and 3 at 3.19 Å) and 3 Ni at 3.19 Å [SrP₆ octahedron, angles 78 to 100°]", "Ni": "3 P at 2.32 Å [NiP₃ trigonal plane]", "Zn": "4 P (3 at 2.42 and 1 at 2.52 Å) and 3 Zn at 2.95 Å [ZnP₄ tetrahedron]", "P1": "3 Ni at 2.32 Å and 6 Sr at 3.19 Å", "P2": "4 Zn (3 at 2.42 and 1 at 2.52 Å) and 3 Sr at 3.05 Å"}, "shortest_distances_of_other_pairs_Å": {"Sr–Zn": 3.54}, "lowest_mixture_of_other_formulas": [{"formula": "SrZn2P2", "space_group": "P-3m1", "share_of_atoms": 0.388, "formation_energy_eV_per_atom": -0.838, "structure_is_from": "the Materials Project"}, {"formula": "Sr2ZnP2", "space_group": "Cmc2_1", "share_of_atoms": 0.372, "formation_energy_eV_per_atom": -1.115, "structure_is_from": "Alexandria"}, {"formula": "SrNi5P3", "space_group": "Cmcm", "share_of_atoms": 0.214, "formation_energy_eV_per_atom": -0.764, "structure_is_from": "the Materials Project"}, {"formula": "Ni16Zn53", "space_group": "Cmce", "share_of_atoms": 0.027, "formation_energy_eV_per_atom": -0.201, "structure_is_from": "the Materials Project"}], "energy_above_that_mixture_meV_per_atom": 40}, "structure": {"cell": {"a": 4.012, "c": 23.153}, "sites": [["Sr", "4e", 0, 0, 0.155], ["Ni", "2c", "1/3", "2/3", 0.25], ["Zn", "4f", "1/3", "2/3", 0.5396], ["P", "2d", "1/3", "2/3", 0.75], ["P", "4f", "1/3", "2/3", 0.0693]], "relaxed_in": "r²SCAN", "before_relaxation": {"source": "a calculated one, made by putting other elements into a structure from the Materials Project or the Crystallography Open Database and relaxing it with the learned potential PET-OMat", "space_group": "P6_3/mmc", "cell": {"a": 4.047, "c": 23.206}, "sites": [["Sr", "4e", 0, 0, 0.1563], ["Ni", "2c", "1/3", "2/3", 0.25], ["Zn", "4f", "1/3", "2/3", 0.5399], ["P", "2d", "1/3", "2/3", 0.75], ["P", "4f", "1/3", "2/3", 0.0698]]}}, "notes_on_the_results": {"notes": ["Through its 6 P, Sr shares a face with 1 Sr, edges with 6 Sr, 3 Ni and 3 Zn, and corners with 6 Sr (Sr–P–Sr 137°), 3 Ni and 6 Zn. Through its 3 P, Ni shares edges with 6 Sr, and corners with 6 Sr and 6 Ni (Ni–P–Ni 120°). Through its 4 P, Zn shares edges with 3 Sr and 3 Zn, and corners with 6 Sr and 6 Zn (Zn–P–Zn 112°).", "The formation energy is relative to fcc Sr (ferromagnetic in r²SCAN, unlike the real metal; the moments lower that metal by about 8 meV per Sr atom), ferromagnetic fcc Ni, hcp Zn and black P (measured enthalpies usually start from red P or else from white P, which lies higher).", "The magnetic order is undecided, since the lowest states are too close to rank with confidence. DFT often gives a metal weak moments that the real one lacks, so this one's may not be real.", "Its electrons could fill whole bands, but these overlap the next by at least 1.80 eV."]}, "run_times": {"relaxation_and_ground_state": ["The learned potential PET-OMat, first guess at the structure, which DFT may not use (16 atoms): 9 s on 4 vCPUs (AMD EPYC).", "r²SCAN single point, 4 runs (16 atoms): from 13 s (36 k-points, spin-polarised) to 33 s (162 k-points, spin-polarised, light settings) on 4 vCPUs (AMD EPYC), summing to 90 s.", "r²SCAN single point, 12 runs (spin-polarised): from 10 s (16 atoms, 200 k-points, light settings) to 1.7 min (64 atoms, 72 k-points, light settings) on 16 vCPUs (AMD EPYC), summing to 5.5 min.", "r²SCAN relaxation, 2 runs (16 atoms, 162 k-points, spin-polarised, 5 steps): 18 to 21 s each on 16 vCPUs (AMD EPYC).", "r²SCAN single point with band energies (16 atoms, 432 k-points, bands at 78 k-points, spin-polarised): 30 s on 16 vCPUs (AMD EPYC).", "Together these used 1.9 vCPU-hours."]}}